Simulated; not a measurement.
{"formula": "C4H4O3N2", "space_group": "P-1", "property": "refractive index and optical absorption", "method": {"name": "r²SCAN+rVV10 by independent particles, moved to HSE06's gap, without excitons, local fields, phonons or spin–orbit coupling", "program": "dft", "known_error": "In our tests on three crystals of molecules or rare-gas atoms the refractive index was 6 to 9% too high, partly because their relaxed cells are denser than the measured ones."}, "notes": ["Local fields, which are strong in a molecule or a molecular ion, would lower the index most along its bonds, and can halve the birefringence, though they hardly changed a carbonate's.", "The onsets rest on HSE06's gap, which is too narrow in such crystals, and leave out excitons, which lower a real edge and so take back much of that error, or reverse it. In our two tests, that gap lay 0.3 and 0.4 eV above the measured edge of absorption.", "Coordinates of k are in the reciprocal axes of the conventional cell.", "The remaining notes are on the crystal's structure and ground state.", "In a crystal of molecules, the gap in r²SCAN+rVV10 was typically 35 to 45% narrower than by G₀W₀ in our tests."], "structure": {"cell": {"a": 4.482, "b": 7.031, "c": 7.173, "alpha": 88.12, "beta": 83.51, "gamma": 86.02}, "sites": [["C", "2i", 0.0495, 0.0615, 0.2032], ["C", "2i", 0.072, 0.4031, 0.2054], ["C", "2i", 0.182, 0.2199, 0.1319], ["C", "2i", 0.3181, 0.7567, 0.5954], ["H", "2i", 0.1265, 0.9191, 0.1596], ["H", "2i", 0.2738, 0.4688, 0.6146], ["H", "2i", 0.2953, 0.0468, 0.6146], ["H", "2i", 0.4946, 0.3345, 0.9662], ["O", "2i", 0.1898, 0.5541, 0.159], ["O", "2i", 0.4149, 0.2095, -0.0033], ["O", "2i", 0.4538, 0.2545, 0.5222], ["N", "2i", 0.1793, 0.5983, 0.6644], ["N", "2i", 0.1939, 0.9244, 0.663]], "relaxed_in": "r²SCAN+rVV10", "starting_structure": "a measured one from the Crystallography Open Database"}, "values": {"refractive_index_at_long_wavelengths": 1.81, "electronic_permittivity": 3.29, "refractive_index_at_589_nm": 1.88, "refractive_index_at_589_nm_by_polarisation": {"at 38° from c": 1.48, "at 46° from b": 1.9, "at 44° from b": 2.19}, "birefringence_at_long_wavelengths": 0.616, "birefringence_at_589_nm": 0.717, "abbe_number": 15, "onset_of_direct_absorption_at_1_per_μm_eV": 3.76, "onset_above_band_gap_eV": 0.11, "onset_of_direct_absorption_at_10_per_μm_eV": 3.77, "direct_absorption_at_589_nm_per_μm": 0, "efficiency_of_an_ideal_solar_cell_0.5_μm_thick_by_direct_absorption_percent": 0.4}, "ground_state": {"method": "r²SCAN+rVV10", "program": "dft", "energy_above_hull_meV_per_atom": 127, "magnetic_order": "none"}, "notes_on_the_results": {"notes": ["Every transition is moved up by 0.86 eV, which makes the least direct gap 3.76 eV, as in HSE06. The band gap in HSE06 is 3.65 eV, and without phonons nothing is absorbed between the two.", "The transition across r²SCAN+rVV10's least direct gap, at a point near k = (0.19, 0.47, 0.45), is weak: its Kane energy 2|p|²/m is 0.89 eV, as a mean over polarisations. No transition at that point up to 3.0 eV higher has a mean Kane energy of 1 eV. But absorption is strong just above that gap, so the transition across the least direct gap doesn't describe the edge.", "Some polarisation reaches 1 per μm at 3.76 eV, and at 4.08 eV all of them do, a spread of 0.32 eV. The first polarisation lies at 22° from b and the last at 14° from c, 90° apart.", "Up to 11 eV, the mean ε₂, smoothed by 0.1 eV, has peaks of 3.7 at 3.9 eV, 3.2 at 5.6 eV, 0.83 at 6.6 eV and 2.5 at 7.6 eV.", "The remaining notes are on the crystal's structure and ground state.", "Its volume ends 5% smaller than in the measured structure from which it began. The calculation leaves out thermal and zero-point expansion.", "Another structure of this formula, a measured one (COD 4505326) in space group P2_1/c, made of separate C₄H₄O₃N₂ molecules whose atoms are bonded differently, lies 24 meV per atom below the crystal."]}, "run_times": {"this_property": ["HSE06 single point with band energies (26 atoms, 45 k-points, bands at 9 k-points): 20 s on 16 vCPUs (AMD EPYC).", "r²SCAN+rVV10 single point with independent-particle optics (26 atoms, 80 k-points, 20-point k-mesh for the optics, 107 bands, k·p interpolation between the k-points): 19 s on 16 vCPUs (AMD EPYC).", "r²SCAN+rVV10 single point with independent-particle optics (26 atoms, 80 k-points, 1 k-point for the optics, 36 empty bands): 15 s on 16 vCPUs (AMD EPYC).", "Together these used 14 vCPU-minutes."]}}